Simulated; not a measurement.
{"material": "P4/mbm Hf₃Ge₂(100) on Cmcm HfSi₂(010)", "family": "joints between two conductors", "design": {"substrate": "HfSi2", "film": "Hf3Ge2", "fit": 1}, "method": "One abrupt interface between two stoichiometric slabs in vacuum, at 0 K, with the film strained to the substrate. Indices are on the axes of each space group's standard setting. Each crystal was relaxed beforehand in r²SCAN+rVV10 in VASP. The learned potential PET-MAD ranked its faces and endings, and with D3 chose the arrangement, and but for magnetic metals and some other magnets set the film's thinning and inner displacements and each slab's far face, which DFT holds as they are. r²SCAN+rVV10 in our DFT code (PAW, 480 eV, dipole correction) relaxed up to 6 Å on each side of the interface, and the same atoms of each slab alone, for up to three pairs of endings. The values are those of the pair with the highest work of separation less the cost of its two cuts, which is the potential's less what the bare slabs gain in DFT.", "check_against_measurements": {"summary": "The works were compared with published values for 30 pairs. The 6 pairs of solid elements, whose values rest on estimated surface energies, were 0.27 J/m² off (root mean square), but the 24 of a metal on a carbide, nitride or boride, mostly measured as liquid drops and then raised by 28% (the median by which the solid metals' calculated surface energies exceed their liquids' measured surface tensions), were 1.3 J/m² too high on average, and their differences hardly beat predicting none (1.15 against 1.26 J/m²). The work functions of 41 faces, nearly all of elements, were 0.31 eV off, and 0.11 eV too low on average. Works between other compounds, and the distance, are unchecked. About a fifth of the library was added after this comparison: most of its magnets, ordered alloys and semimetals, every crystal of over 24 atoms, and those with Pr, Nd or a noble gas.", "properties": {"work of separation": {"bar": "missed, with an error in a change of 1.18 J/m², against a bar of 0.45 and 1.44 for predicting no change", "least_change_taken_as_resolved": "1.45 J/m²"}, "contact potential": {"bar": "missed, with an error in a change of 0.41 eV, against a bar of 0.30 and 0.82 for predicting no change", "least_change_taken_as_resolved": "0.45 eV"}}}, "warnings": ["Nothing tests how far the two crystals would react in time, or whether this interface could be grown. Other faces, endings or oxygen contents can give very different values."], "caution": "Some of these results are doubtful; see the notes after them.", "substrate": {"formula": "HfSi2", "space_group": "Cmcm", "lattice_lengths_A": [3.649, 14.542, 3.638], "face": "(010)", "cells_in_the_ending": 1, "outer_planes_before_relaxing": "Hf, Si at 0.8 Å, Si at 2.3 Å", "on_the_relaxed_bare_face": "each element's outermost atom lies at a depth of 0.0 Å for Hf and 0.1 Å for Si", "bare_work_function_eV": 3.76}, "film": {"formula": "Hf3Ge2", "space_group": "P4/mbm", "lattice_lengths_A": [7.088, 7.088, 3.684], "face": "(100)", "cells_in_the_ending": 1, "outer_planes_before_relaxing": "Hf, HfGe at 1.1 Å, HfGe at 2.5 Å", "on_the_relaxed_bare_face": "each element's outermost atom lies at a depth of 0.0 Å for Hf and 0.7 Å for Ge", "note": "The lattice lengths are the unstrained crystal's, and the bare levels the strained film's.", "bare_work_function_eV": 3.47}, "fit": "1 cell of Hf₃Ge₂(100) on 2 of HfSi₂(010), with [001] along [100], in 26.6 Å² and 44 atoms; the film is strained by +2.6% and −0.9% in the plane and −0.2% along its normal", "values": {"work_of_separation_J_per_m2": 4.35, "shortest_distance_across_A": 2.48, "contact_potential_eV": -0.29}, "standard_errors": {}, "definitions": {"work_of_separation_J_per_m2": "The energy to part the interface into two relaxed slabs, with the film still strained.", "shortest_distance_across_A": "The shortest distance between an atom of the substrate and one of the film.", "contact_potential_eV": "The film's work function less the substrate's, on the bare faces that join."}, "search": ["the learned potential PET-MAD, with D3's dispersion, relaxed 48 placings of 6 pairs of endings, and has a work of separation of 4.47 J/m² for this one", "HfSi₂ ends, before relaxing and in one cell of its face, in Hf, Si at 0.8 Å, Si at 2.3 Å", "Hf₃Ge₂ ends, before relaxing and in one cell of its face, in Hf, HfGe at 1.1 Å, HfGe at 2.5 Å"], "other_endings": ["in the same DFT with HfSi₂ ending in Si₂, Hf at 2.1 Å, Si at 2.9 Å, which ranks 0.54 J/m² behind: contact potential −1.95 eV and work of separation 3.79 J/m², with a bare work function of 5.42 eV for HfSi₂ and Hf–Si nearest across (its joined cell's furthest atom, of Hf, moved 0.33 Å)", "in the same DFT with HfSi₂ ending in Si, Hf at 0.8 Å, Si₂ at 2.9 Å, which ranks 0.57 J/m² behind: contact potential −0.84 eV and work of separation 3.59 J/m², with a bare work function of 4.31 eV for HfSi₂ and Ge–Si nearest across (its joined cell's furthest atom, of Si, moved 1.03 Å)"], "bonding": "shortest distance across 2.48 Å (Ge–Si, the film's atom first); contacts within 1.17 times their covalent radii and 0.7 Å of both atoms' shortest: Ge–Si 3.8 per nm² at 2.48 Å, Hf–Si 15.1 per nm² at 2.70–2.84 Å, Ge–Hf 7.5 per nm² at 2.93 Å, Hf–Hf 15.1 per nm² at 3.00–3.38 Å", "structure": {"cell_A": [[0.0, 3.65, 0.0], [-7.276, 0.0, 0.0], [0.0, 0.0, 40.32]], "symbols": "Si Si Hf Si Si Hf Si Si Hf Si Si Hf Si Si Hf Si Si Hf Si Si Hf Si Si Hf Ge Hf Hf Ge Hf Ge Hf Hf Ge Hf Ge Hf Hf Ge Hf Ge Hf Hf Ge Hf", "substrate_atoms": 24, "positions_from_the_learned_potential_A": [[-2.73, 1.82, 6.54], [-0.91, 0.0, 6.54], [-0.91, 1.82, 8.69], [-2.73, 3.65, 9.35], [-0.91, 3.65, 10.93], [-2.73, 1.82, 11.69], [-2.73, 3.65, 13.79], [-0.91, 1.82, 13.79], [-0.95, 3.65, 15.89], [-2.92, 1.82, 17.01], [-0.85, 1.82, 18.09], [-2.62, 3.65, 19.15], [-6.37, 1.82, 6.54], [-4.55, 0.0, 6.54], [-4.55, 1.82, 8.69], [-6.37, 3.65, 9.35], [-4.55, 3.65, 10.93], [-6.37, 1.82, 11.69], [-6.37, 3.65, 13.79], [-4.55, 1.82, 13.79], [-4.5, 3.65, 15.83], [-6.27, 1.82, 16.58], [-4.71, 1.82, 19.8], [-6.22, 3.65, 18.59], [-4.67, 1.82, 33.78], [-2.76, 3.65, 33.37], [-6.14, 0.0, 32.4], [-1.09, 1.82, 32.24], [-3.79, 1.83, 31.15], [-6.47, 1.83, 30.28], [-1.35, 0.0, 30.04], [-4.99, 0.0, 28.86], [-2.82, 1.83, 28.6], [-0.15, 1.82, 27.66], [-4.75, 1.83, 26.73], [-2.59, 0.0, 26.46], [-6.23, 0.0, 25.35], [-1.12, 1.83, 25.06], [-3.79, 1.82, 24.13], [-6.48, 1.83, 23.25], [-1.41, 0.0, 22.93], [-4.98, 3.65, 21.84], [-2.84, 1.83, 21.43], [-0.15, 1.82, 20.68]], "relaxed_positions_A": [[-2.73, 1.82, 6.54], [-0.91, 0.0, 6.54], [-0.91, 1.82, 8.69], [-2.73, 3.65, 9.35], [-0.91, 3.65, 10.93], [-2.73, 1.82, 11.69], [-2.73, 3.65, 13.79], [-0.91, 1.82, 13.79], [-0.96, 3.65, 15.93], [-2.95, 1.82, 17.09], [-0.86, 1.82, 18.12], [-2.58, 3.65, 19.24], [-6.37, 1.82, 6.54], [-4.55, 0.0, 6.54], [-4.55, 1.82, 8.69], [-6.37, 3.65, 9.35], [-4.55, 3.65, 10.93], [-6.37, 1.82, 11.69], [-6.37, 3.65, 13.79], [-4.55, 1.82, 13.79], [-4.5, 3.65, 15.85], [-6.26, 1.82, 16.65], [-4.71, 1.82, 19.88], [-6.23, 3.65, 18.66], [-4.66, 1.82, 33.88], [-2.75, 3.65, 33.47], [-6.13, -0.0, 32.5], [-1.08, 1.82, 32.34], [-3.77, 1.82, 31.25], [-6.45, 1.82, 30.38], [-1.34, -0.0, 30.14], [-4.98, 0.0, 28.96], [-2.81, 1.83, 28.7], [-0.13, 1.82, 27.76], [-4.74, 1.83, 26.83], [-2.57, 0.0, 26.56], [-6.2, -0.0, 25.43], [-1.11, 1.83, 25.14], [-3.79, 1.83, 24.21], [-6.47, 1.82, 23.33], [-1.4, -0.0, 23.0], [-5.0, 3.65, 21.9], [-2.85, 1.82, 21.52], [-0.15, 1.82, 20.73]], "largest_force_eV_per_A": 0.019}, "notes_on_the_results": {"warnings": ["The joined cell has rearranged, moving an atom of Si in HfSi₂ by 1.7 Å, and another search could end elsewhere."]}, "run_times": ["structure search with the learned potential PET-MAD and D3 (44 atoms): 110 s on 16 vCPUs (AMD EPYC).", "r²SCAN+rVV10 relaxation of a slab in our DFT code, 7 runs (20 to 44 atoms): 42 to 107 s each on 16 vCPUs (AMD EPYC, Intel Xeon).", "r²SCAN+rVV10 single point of a slab in our DFT code, 7 runs (20 to 44 atoms): 28 to 383 s each on 16 vCPUs (AMD EPYC, Intel Xeon)."]}